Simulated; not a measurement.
{"formula": "RaRe2O8", "space_group": "P-3m1", "property": "electric field gradients and quadrupole couplings", "method": {"name": "r²SCAN+rVV10", "program": "dft", "known_error": "In our tests on 74 crystals, 83 quadrupole couplings of various elements lay typically 10% from the measured ones, and within 25% four times in five, though small ones can be far off."}, "notes": ["The gradients are for atoms at rest. Vzz is the tensor's principal value of largest size. A coupling is the size of eQVzz/h, for the isotope's tabulated quadrupole moment Q (Stone, IAEA, INDC(NDS)-0833, 2021). A site's number counts its element's sites in the structure's order. The gradients are calculated with harder PAW data than usual, which can change the gradients at elements other than Re by about a tenth.", "Spin–orbit coupling is left out, which can move the gradients at and beside Re. In our tests it moved some heavy elements' by next to nothing, and Bi's in Bi₂Se₃ by over half.", "The remaining notes are on the crystal's structure and ground state.", "Nearly all the compounds of Ra from which the hull is built are copies of like elements' compounds, so a missing competing phase is likelier than usual.", "The gap in r²SCAN+rVV10 is typically 20 to 30% too narrow, by our tests."], "caution": "The crystal's structure or ground state is in some doubt; see the notes after the results.", "values": {"sites": {"Ra": {"Vzz_1e21_V_per_m2": 17.1, "asymmetry": 0.0}, "Re": {"Vzz_1e21_V_per_m2": 8.28, "asymmetry": 0.0, "Vzz_axis": "along c (towards a neighbouring O)", "isotope": "187Re", "quadrupole_coupling_size_MHz": 388, "highest_NQR_line_MHz": 117}, "O1": {"Vzz_1e21_V_per_m2": 2.21, "asymmetry": 0.0, "isotope": "17O", "quadrupole_coupling_size_MHz": 1.37, "highest_NQR_line_MHz": 0.41}, "O2": {"Vzz_1e21_V_per_m2": 3.14, "asymmetry": 0.39, "isotope": "17O", "quadrupole_coupling_size_MHz": 1.94, "highest_NQR_line_MHz": 0.567}}}, "structure": {"cell": {"a": 6.888, "c": 4.87}, "sites": [["Ra", "1a", 0, 0, 0], ["Re", "2d", "1/3", "2/3", 0.4082], ["O", "2d", "1/3", "2/3", 0.7603], ["O", "6i", 0.1954, 0.8046, 0.2973]], "relaxed_in": "r²SCAN+rVV10", "starting_structure": "a guess, made by putting other elements into another crystal's structure, with its cell estimated from like compounds, by learned potentials and a fit to DFT's volumes"}, "ground_state": {"method": "r²SCAN+rVV10", "program": "dft", "energy_above_hull_meV_per_atom": 0, "magnetic_order": "none"}, "notes_on_the_results": {"notes": ["By Löwdin's projections, Re's d orbitals hold 4.59 electrons, and dxy + dx²−y² − (dxz + dyz)/2 − dz² is 0.00, with z along the axis of Vzz. These counts move charge from anions to cations, so they compare only between sites with like neighbours, and to about 0.03 electron. A positive imbalance makes Vzz more positive, but uneven p orbitals, which aren't counted, often outweigh it.", "The remaining notes are on the crystal's structure and ground state.", "The crystal's relaxation moved far from the starting structure."]}, "run_times": {"this_property": ["r²SCAN+rVV10 single point with electric field gradients (11 atoms, 243 k-points, 800 eV cutoff): 46 s on 4 vCPUs (Intel Xeon).", "r²SCAN+rVV10 single point (11 atoms, 243 k-points): 32 s on 4 vCPUs (Intel Xeon).", "Together these used 5.2 vCPU-minutes."]}}